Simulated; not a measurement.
{"formula": "Zr5Pb3", "space_group": "P6_3/mcm", "property": "relaxed structure and ground state", "method": {"name": "PBE0", "program": "dft", "in_general": "The crystal is relaxed with density functional theory in a plane-wave PAW code, using PBE0, a hybrid functional with a quarter of exact exchange, with spin. DFT starts from a learned potential's guess (PET-MAD or PET-OMat) where that lies near the starting structure, and from the starting structure too where the guess goes far. A few collinear magnetic orders are tried wherever a moment survives, and the relaxation keeps the starting symmetry unless such an order lowers it. All this is at 0 K, for perfectly ordered crystals, without zero-point energy, spin–orbit coupling, a Hubbard U or long-range dispersion forces. Here r²SCAN relaxes each crystal first and searches its magnetic orders. PBE0 then relaxes it again on a coarser k-mesh, and its energy is corrected to the usual mesh by the change that r²SCAN shows between the two. In HSE06, where we tested it, that leaves an error of about 2 meV per atom in an insulator, and up to 20 in a metal. Where both functionals give a crystal no moments and a gap of over 0.15 eV, and r²SCAN shows that the coarser mesh displaces its structure, that is corrected in the same way."}, "notes": ["PBE0 began from r²SCAN's result, and ran on a coarser k-mesh. Its energy is corrected to the usual mesh by the change that r²SCAN shows between the two, which in a metal leaves it uncertain by 5 to 20 meV per atom."], "values": {"volume_Å3_per_atom": 23.31, "density_g_per_cm3": 9.6, "formation_energy_eV_per_atom": -0.411, "band_gap_eV": 0.0, "magnetic_order": "none"}, "structure": {"cell": {"a": 8.589, "c": 5.837}, "sites": [["Zr", "4d", "1/3", "2/3", 0], ["Zr", "6g", 0.2488, 0, 0.25], ["Pb", "6g", 0.6095, 0, 0.25]], "relaxed_in": "PBE0", "starting_structure": "a measured one from the Crystallography Open Database", "before_relaxation": {"space_group": "P6_3/mcm", "cell": {"a": 8.529, "c": 5.852}, "sites": [["Zr", "4d", "1/3", "2/3", 0], ["Zr", "6g", 0.25, 0, 0.25], ["Pb", "6g", 0.61, 0, 0.25]]}}, "measured": ["Measured at an unlisted temperature: a = 8.529 Å and c = 5.852 Å (Monatshefte für Chemie 84, 169, 1953; COD 1522609). The relaxed volume is 1.1% larger. In the measured cell, the relaxed fractional coordinates put every atom within 0.01 Å of its measured place."], "notes_on_the_results": {"notes": ["Relaxed Zr₅Pb₃: space group P6_3/mcm, 16 atoms in the primitive cell, 23.31 Å³ per atom, 9.60 g/cm³", "Neighbours: Zr1 has 8 Zr (2 at 2.92 and 6 at 3.60 Å) and 6 Pb at 3.03 Å. Zr2 has 5 Pb (2 at 2.94, 1 at 3.10 and 2 at 3.16 Å) and 10 Zr (4 at 3.60, 4 at 3.62 and 2 at 3.70 Å). Pb has 9 Zr at 2.94 to 3.16 Å and 2 Pb at 3.47 Å.", "Formation energy: −0.411 eV per atom, from hcp Zr (space group P6_3/mmc) and fcc Pb (space group Fm-3m).", "Magnetism: no moments. No lower state with moments came from a search in r²SCAN.", "r²SCAN had relaxed the crystal to 23.61 Å³ per atom.", "Band gap (PBE0): none, so it is a metal."]}, "run_times": {"this_calculation": ["r²SCAN single point, 11 runs (16 atoms): from 7 s (45 k-points) to 67 s (96 k-points, spin-polarised, light settings) on 4 vCPUs (Intel Xeon), summing to 5.3 min.", "r²SCAN single point, 3 runs (16 atoms, 96 k-points, spin-polarised, light settings): 17 to 58 s each on 16 vCPUs, summing to 1.7 min.", "r²SCAN relaxation (16 atoms, 175 k-points, 5 steps): 11 s on 16 vCPUs (AMD EPYC).", "PBE0 relaxation (16 atoms, 45 k-points, 4 steps): 5.9 min on 16 vCPUs (AMD EPYC).", "Together these used 2.4 vCPU-hours."]}}